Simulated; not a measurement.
{"series": "CCCHCHCO* → CCHCHCC* + O*, on the clean faces of conductors", "what_changes": "the face", "about": "These values are gathered from the members' own records, and the series may have further members that aren't given here. A pair of members is compared in the methods that have both. The methods disagree on it if two put it in opposite orders, each by more than any stated margin, and it's otherwise too close to tell if one is within that margin. Signs are counted likewise. A percentage is null where the mean size is within the margin. Agreement between methods doesn't show that they're right.", "quantities": [{"quantity": "the reaction's energy, in eV", "methods_and_checks": ["Plane-wave PAW DFT. rev-vdW-DF2 made the structures and vibrations, from starts that learned potentials proposed, and r²SCAN+rVV10, optB88-vdW and RPBE are single points on those structures. optB88-vdW is close kin to rev-vdW-DF2, so their agreement shows little, and RPBE has no dispersion, so it binds large fragments too weakly. A star marks what is adsorbed. Each fragment is alone in its cell on a clean face, where a film that grows is crowded and rough. Energies are electronic, with no zero-point energy unless they say so. Against 9 binding energies of H, O and small molecules on Ru, Rh and Ir, derived from measurements, the mean absolute error was 0.33 eV (29% of the mean size) in rev-vdW-DF2, 0.49 (43%) in r²SCAN+rVV10, 0.33 (29%) in optB88-vdW and 0.29 (25%) in RPBE. In rev-vdW-DF2, all of them were too strong. RPBE's error is mostly that of NH₃ and two alkanes, which it binds too weakly or not at all. In rev-vdW-DF2, 7 differences between them of over 0.2 eV (0.61 on average) were 25% off, and 100% had the right sign. So rev-vdW-DF2 missed our pass mark (0.2 eV and 25%, with differences under 50% off and 85% right in sign). Trends between faces are barely tested. No measured case had a halogen, a precursor or a large ligand, or was on Mo or a compound."], "members": [{"member": "Ir(100)", "rev-vdW-DF2": 0.25, "r²SCAN+rVV10": 0.1, "optB88-vdW": 0.25, "RPBE": 0.46}, {"member": "Rh(100)", "rev-vdW-DF2": 0.48, "r²SCAN+rVV10": 0.54, "optB88-vdW": 0.45, "RPBE": 0.42}], "agreement": {"margin": 0.05, "all methods but RPBE": {"on_each_member's_sign": {"agree": 2, "disagree": 0}, "on_each_pair's_order": {"agree": 1, "disagree": 0}}, "all methods": {"on_each_member's_sign": {"agree": 2, "disagree": 0}, "on_each_pair's_order": {"agree": 0, "disagree": 0, "too_close_to_tell": 1}}, "r²SCAN+rVV10 against rev-vdW-DF2": {"on_each_member's_sign": {"agree": 2, "disagree": 0}, "on_each_pair's_order": {"agree": 1, "disagree": 0}, "mean_difference": -0.045, "mean_absolute_difference_as_percent_of_the_mean_size": 28.8, "mean_absolute_difference_in_changes_between_members_as_percent_of_their_mean_size": 91.3}, "optB88-vdW against rev-vdW-DF2": {"on_each_member's_sign": {"agree": 2, "disagree": 0}, "on_each_pair's_order": {"agree": 1, "disagree": 0}, "mean_difference": -0.015, "mean_absolute_difference_as_percent_of_the_mean_size": 4.1, "mean_absolute_difference_in_changes_between_members_as_percent_of_their_mean_size": 13.0}, "RPBE against rev-vdW-DF2": {"on_each_member's_sign": {"agree": 2, "disagree": 0}, "on_each_pair's_order": {"agree": 0, "disagree": 0, "too_close_to_tell": 1}, "mean_difference": 0.075, "mean_absolute_difference_as_percent_of_the_mean_size": 37.0, "mean_absolute_difference_in_changes_between_members_as_percent_of_their_mean_size": 117.4}}}, {"quantity": "the barrier, as the rise from the reactants to the highest of them, the top and the products, in eV", "methods_and_checks": ["Plane-wave PAW DFT. rev-vdW-DF2 made the structures and vibrations, from starts that learned potentials proposed, and r²SCAN+rVV10, optB88-vdW and RPBE are single points on those structures. optB88-vdW is close kin to rev-vdW-DF2, so their agreement shows little, and RPBE has no dispersion, so it binds large fragments too weakly. A star marks what is adsorbed. Each fragment is alone in its cell on a clean face, where a film that grows is crowded and rough. Energies are electronic, with no zero-point energy unless they say so. Against 15 barriers of small molecules on Ru, Rh, Ir and NiAl, derived from measurements (three are those of functionals that match molecular beams, one of them RPBE), the mean absolute error was 0.41 eV (46% of the mean size) in rev-vdW-DF2, 0.50 (55%) in r²SCAN+rVV10, 0.35 (39%) in optB88-vdW and 0.16 (18%) in RPBE. On average rev-vdW-DF2 put the 7 from the gas 0.56 eV (77%) too low, the 5 splittings on the surface 0.29 eV (31%) too low and the 3 recombinations 0.28 eV (22%) too high. In rev-vdW-DF2, 29 differences between them of over 0.2 eV (0.87 on average) were 58% off, and 86% had the right sign. So rev-vdW-DF2 missed our pass mark (0.2 eV and 25%, with differences under 50% off and 85% right in sign). RPBE met it. Trends between faces are barely tested. No measured case had a halogen, a precursor or a large ligand, or was on Mo or a silicide."], "members": [{"member": "Ir(100)", "rev-vdW-DF2": 0.8, "r²SCAN+rVV10": 0.77, "optB88-vdW": 0.84, "RPBE": 1.07}, {"member": "Rh(100)", "rev-vdW-DF2": 1.16, "r²SCAN+rVV10": 1.25, "optB88-vdW": 1.14, "RPBE": 1.2}], "agreement": {"margin": 0.05, "all methods but RPBE": {"on_each_member's_sign": {"agree": 2, "disagree": 0}, "on_each_pair's_order": {"agree": 1, "disagree": 0}}, "all methods": {"on_each_member's_sign": {"agree": 2, "disagree": 0}, "on_each_pair's_order": {"agree": 1, "disagree": 0}}, "r²SCAN+rVV10 against rev-vdW-DF2": {"on_each_member's_sign": {"agree": 2, "disagree": 0}, "on_each_pair's_order": {"agree": 1, "disagree": 0}, "mean_difference": 0.03, "mean_absolute_difference_as_percent_of_the_mean_size": 6.1, "mean_absolute_difference_in_changes_between_members_as_percent_of_their_mean_size": 33.3}, "optB88-vdW against rev-vdW-DF2": {"on_each_member's_sign": {"agree": 2, "disagree": 0}, "on_each_pair's_order": {"agree": 1, "disagree": 0}, "mean_difference": 0.01, "mean_absolute_difference_as_percent_of_the_mean_size": 3.1, "mean_absolute_difference_in_changes_between_members_as_percent_of_their_mean_size": 16.7}, "RPBE against rev-vdW-DF2": {"on_each_member's_sign": {"agree": 2, "disagree": 0}, "on_each_pair's_order": {"agree": 1, "disagree": 0}, "mean_difference": 0.155, "mean_absolute_difference_as_percent_of_the_mean_size": 15.8, "mean_absolute_difference_in_changes_between_members_as_percent_of_their_mean_size": 63.9}}}]}